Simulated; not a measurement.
{"formula": "La2PdAgSb4", "space_group": "P-4m2", "property": "optical response and colour of a metal", "method": {"name": "r²SCAN+rVV10", "program": "dft", "known_error": "In our tests on 21 metals, its reflectance near 633 nm missed the measured one by 4 percentage points in the median, but by 19 to 28 in copper, TiN and AuAl₂, and in an earlier test by 38 in VN."}, "notes": ["The spectrum is that of independent particles, without local fields or spin–orbit coupling. The free electrons' damping isn't calculated, but taken as 0.1 eV. The transitions between bands are smeared by 0.1 eV, and their lifetimes, which would smooth peaks and dips, are left out.", "A reflectance is a flat surface's at normal incidence, and the colour is that of its mirror reflection in daylight. They and ε are means over polarisations. The film is free-standing and has that mean ε, and the sunlight is AM1.5G. The sphere is far smaller than the wavelength, and a value for a range is a mean over photon energy. The dip is the lowest clear local minimum from 390 to 750 nm, and its place is only rough.", "r²SCAN+rVV10 misplaces the f levels of La, so the transitions from or to them are unreliable.", "The lowest plasmon is taken as the first energy at which ε₁ rises through zero with an ε₂ under 2, or under 5 if that zero is sharp. The strongest peak of energy loss can lie far higher. Over 8 eV ε₁ often grazes zero, so the plasmon can be many eV wide, and another zero could have counted. Its energy hasn't been tested against measurement."], "values": {"unscreened_plasma_energy_of_free_electrons_eV": 3.98, "least_unscreened_plasma_energy_over_polarisations_eV": 2.43, "polarisation_of_plasmon_and_onset": "across c", "lowest_plasmon_eV": 13.54, "interband_onset_eV": null, "reflectance_percent": {"450 nm": 48, "550 nm": 44, "633 nm": 41, "650 nm": 40}, "permittivity_at_633_nm": {"ε1": 4.9, "ε2": 11}, "dip_in_reflectance": {"wavelength_nm": 670, "reflectance_percent": 40}, "interband_ε2": {"0.5 eV": 66, "0.75 eV": 33, "1 eV": 20, "1.25 eV": 13, "1.5 eV": 9.6, "2 eV": 12, "3 eV": 11, "5 eV": 7.4}, "colour_CIELAB": {"L*": 72, "a*": -2, "b*": -4, "C*": 4}, "sunlight_absorbed_by_an_opaque_piece_percent": 45, "daylight_through_a_10_nm_film_percent": 32, "width_of_hyperbolic_range_eV": 0.0, "absorption_of_a_small_sphere_in_water_um2_per_um3": {"400 to 700 nm": 17, "700 to 1350 nm": 8.7}, "mean_interband_ε2_from_800_to_2500_nm": 25}, "structure": {"cell": {"a": 4.452, "c": 10.421}, "sites": [["La", "2g", 0, 0.5, 0.2537], ["Pd", "1a", 0, 0, 0], ["Ag", "1b", 0.5, 0.5, 0], ["Sb", "1c", 0.5, 0.5, 0.5], ["Sb", "1d", 0, 0, 0.5], ["Sb", "2g", 0, 0.5, 0.8426]], "relaxed_in": "r²SCAN+rVV10", "starting_structure": "a calculated one from the Open Quantum Materials Database"}, "ground_state": {"method": "r²SCAN+rVV10", "program": "dft", "energy_above_hull_meV_per_atom": 28, "magnetic_order": "none"}, "notes_on_the_results": {"notes": ["The free electrons' plasma energy is 3.98 eV (4.6 across c and 2.4 along c). The plasmon is given for light polarised across c, where the crystal conducts best. That polarisation's ε₁ first rises through zero at 1.83 eV, but with an ε₂ of 9.8 that is too damped to count as a plasmon. The lowest zero that is sharp, or has little loss, is the plasmon at 13.54 eV.", "Up to 8 eV, the mean ε₂ of the transitions between bands has a local peak of 15 at 2.5 eV. For light polarised across c, the ε₂ of the transitions between bands is already over 1 at 0.3 eV, the lowest energy that is looked at, so no onset is given. A clear window, in which it stays under 1 just above the plasmon, is looked for only where the plasmon lies under 5 eV.", "Between 0.5 and 5 eV, a small sphere of it in water absorbs with its most prominent peak at 1.69 eV, where its cross-section for each volume is 16 μm² per μm³ and ε is −3.5 + 8.8i for the polarisation that absorbs most. By 5 eV that cross-section has risen further, to 63. The sphere's plasmon needs ε₁ near −3.5 and a small ε₂.", "From 2.63 eV to 4.12 eV, ε₁ is negative for one polarisation and positive for another, and that is the widest of several such stretches. But to count as hyperbolic it has to be larger in size than ε₂ in both, and no such range is 0.05 eV wide. Within that stretch it comes nearest at 2.84 eV, where ε is −1.9 + 13i across c and 2.9 + 12i along c."]}, "run_times": {"this_property": ["r²SCAN+rVV10 single point with independent-particle optics (8 atoms, 294 k-points, 147-point k-mesh for the optics, 148 bands, k·p interpolation between the k-points): 90 s on 4 vCPUs (AMD EPYC)."]}}